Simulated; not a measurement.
{"formula": "YAcNpO6", "space_group": "P-31c", "property": "effective masses", "method": {"name": "r²SCAN without spin–orbit coupling or phonons, as the bare bands' conductivity masses, averaged over each edge's carriers at 300 K", "program": "The DFT code and BoltzTraP2 26.3.1"}, "notes": ["A carrier's mass is the harmonic mean over directions.", "The distance to the next band is the least at one k-point, among the states within 0.1 eV of the edge.", "A density-of-states mass is that of one band with both spins which would hold as many carriers.", "The moments are held in their order, which a real crystal may have lost at 300 K. Another order, even of nearly the same energy, can halve or double a heavy mass.", "Values are capped at 50 mₑ. A heavier mass is only rough, and the interpolation's noise can make it far too light.", "In reality an actinide's 5f bands are much changed by spin–orbit coupling and by correlation, which are left out, so the figures for any edge that is made of them are only a rough guide.", "The remaining notes are on the crystal's structure and ground state.", "A partly filled 5f shell has several states in r²SCAN, and a calculation can end in one that is up to 0.1 eV per atom above the lowest, with another gap and another ranking of the magnetic orders.", "The ground state's moments on neptunium are the spins alone, without the orbital moments that spin–orbit coupling brings. The real moments on neptunium, and their order, may be quite different, or they may vanish.", "r²SCAN puts the filled 5f levels of neptunium too high and the empty ones too low, so the real gap may be much wider than r²SCAN's, as it was by 1.5 to 2 eV in our tests of three dioxides.", "With spin–orbit coupling a gap in r²SCAN is usually too narrow, so it needn't be nearer the real one than the gap without.", "r²SCAN can choose the wrong magnetic order, or give one to a crystal that really has none."], "caution": "Some of these results are doubtful; see the notes after them.", "values": {"electron_mass_mₑ": 33, "electron_masses_by_direction_mₑ": {"in the ab plane": 28, "along c": "over 50"}, "electron_density_of_states_mass_mₑ": 20, "effective_density_of_conduction_states_at_300_K_per_cm3": 2.2e+21, "conduction_bottom_at": "M", "distance_to_the_next_conduction_band_of_its_spin_eV": 0.0, "distance_to_the_conduction_bottom_of_the_other_spin_eV": 0.08, "hole_mass_mₑ": "over 50", "hole_masses_by_direction_mₑ": {"in the ab plane": "over 50", "along c": "over 50"}, "hole_density_of_states_mass_mₑ": 23, "effective_density_of_valence_states_at_300_K_per_cm3": 2.7e+21, "valence_top_at": "Γ", "distance_to_the_next_valence_band_of_its_spin_eV": 0.0, "distance_to_the_valence_top_of_the_other_spin_eV": 0.7}, "structure": {"cell": {"a": 5.805, "c": 10.248}, "sites": [["Y", "2c", "1/3", "2/3", 0.25], ["Ac", "2b", 0, 0, 0], ["Np", "2d", "2/3", "1/3", 0.25], ["O", "12i", 0.0249, 0.3742, 0.6417]], "relaxed_in": "r²SCAN", "starting_structure": "a calculated one from the Alexandria database"}, "ground_state": {"method": "r²SCAN", "program": "dft", "energy_above_hull_meV_per_atom": 0, "magnetic_order": "ferromagnetic", "kind_of_order_is_decided_in_this_method": false}, "notes_on_the_results": {"notes": ["Electrons, whose edge lies at M: 28.2 mₑ in the ab plane and 53 along c, with a harmonic mean of 33.4. Their density-of-states mass, that of one band with both spins which would hold as many carriers as all their valleys do, is 19.6 mₑ. At the edge's own wavevector, the next band of its spin lies 0.05 eV higher. Among the states within 0.1 eV of the edge, that vertical distance falls to zero. The other spin's edge lies about 0.08 eV higher.", "Holes, whose edge lies at Γ: 350 mₑ in the ab plane and 86 along c, with a harmonic mean of 170. Their density-of-states mass, that of one band with both spins which would hold as many carriers as all their valleys do, is 22.6 mₑ. At the edge's own wavevector, the next band of its spin lies 0.06 eV lower. Among the states within 0.1 eV of the edge, that vertical distance falls to zero. The other spin's edge lies about 0.70 eV lower.", "The gap of these bands, 2.19 eV, is well under HSE06's, 3.95, so their edges may be other states than the real ones, or have other shapes.", "The interpolation failed our checks on a uniform k-mesh of 196 points, so these masses are from one of 600, with any finer points near the band edges.", "A check of the slopes at some points suggests that the interpolation makes the holes about 7% too light.", "The remaining notes are on the crystal's structure and ground state.", "The magnetic order is undecided, since the lowest states are too close to rank with confidence."], "on_the_method": {"known_error": "We have no test on magnets or on bands as narrow as its electrons' and holes', whose masses depend strongly on the functional, and whose real carriers often hop as small polarons."}}, "run_times": {"this_property": ["r²SCAN single point with band energies, 8 runs (18 atoms, 196 k-points, spin-polarised): from 20 s (bands at 72 k-points) to 2.2 min (bands at 320 k-points) on 16 vCPUs, summing to 7.2 min.", "BoltzTraP2, band interpolation and Boltzmann transport, 2 runs (18 atoms, 18 bands): 6 s (58 irreducible k-points) and 6 s (205 irreducible k-points) on 4 vCPUs (AMD EPYC).", "Together these used 1.9 vCPU-hours."]}}